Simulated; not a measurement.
{"formula": "Ba2Zn3Bi4", "space_group": "Cmce", "property": "orbital make-up of the electronic states", "method": {"name": "r²SCAN+rVV10, with Löwdin's projections of the states", "program": "our DFT code", "known_error": "In our tests on 61 crystals, our DFT code and VASP agreed within 0.05 eV on a centre and 1 point on a share nine times in ten, but another choice of orbitals often changes a share by 10 to 60% of itself, and typically moves a centre by 0.1 eV, or by 0.3 for an early metal's d and 0.7 for a metal's p."}, "notes": ["Our DFT code projects the states on free atoms' orbitals, made orthogonal by Löwdin's method, and our own script averages over energy, so counts and shares are approximate.", "A shell's centre is the mean energy of the middle 80% of its filled states, over all its element's atoms, and its marks are the means around their 10% and 90% points. Its count includes its share of the bonds, so a formally empty shell has one too.", "In our tests against measurement (in arXiv:1505.05245 and arXiv:2007.11150), r²SCAN put the d states of Zn and Cd 1.6 to 3.2 eV too high.", "Energies are from the Fermi level, and states are counted down to −17 eV. A shell may have gaps between its marks, so its centre is a mean and needn't be a level. Weight in a distant band can pull a mark far out, and the centre too.", "Densities of states are of both spins, and are converged to about 5%, except beside narrow peaks and in dips. Those at the Fermi level are averaged over about 0.1 eV, so beside a steep edge they take in its tail.", "The rest of the states lies in shells that aren't named, such as most elements' outer s, or in no orbital, as between the atoms. Most metals' empty p shells aren't projected on, so their neighbours' counts and shares take in part of that weight.", "The empty d shell of Ba is projected on for the shares, and not for the counts.", "The d shell of Ba is wide enough to take in part of the neighbours' states, so its weight at the Fermi level can be too high.", "These states are calculated without spin–orbit coupling, which would split Ba 5p and Bi 6p."], "values": {"filled_shells": {"Ba 5p": {"electrons_per_atom": 6.0, "centre_eV": -13.66, "lower_mark_eV": -13.9, "upper_mark_eV": -12.9}, "Zn 3d": {"electrons_per_atom": 10.0, "centre_eV": -7.26, "lower_mark_eV": -7.4, "upper_mark_eV": -7.1}, "Bi 6s": {"electrons_per_atom": 1.9, "centre_eV": -10.65, "lower_mark_eV": -11.9, "upper_mark_eV": -7.3}, "Bi 6p": {"electrons_per_atom": 4.3, "centre_eV": -2.14, "lower_mark_eV": -5.1, "upper_mark_eV": -0.5}}, "states_at_the_fermi_level_per_eV_per_atom": 0.3, "mean_states_per_eV_per_atom_in_ranges_from_the_fermi_level": {"−1.5 to 0 eV": 0.59, "−0.3 to 0 eV": 0.41, "0 to 0.3 eV": 0.17, "0 to 1.5 eV": 0.22}, "shares_at_the_fermi_level_percent": {"Bi 6p": 76, "Ba 5d": 12, "Bi 6s": 2, "Zn 3d": 1, "the rest": 9}, "states_at_the_fermi_level_per_eV_per_atom_of_its_element": {"Ba 5d": 0.16, "Zn 3d": 0.009, "Bi 6s": 0.012, "Bi 6p": 0.51}}, "structure": {"cell": {"a": 6.828, "b": 16.814, "c": 9.014}, "sites": [["Ba", "8f", 0, 0.115, 0.4191], ["Zn", "4a", 0, 0, 0], ["Zn", "8e", 0.25, 0.2783, 0.25], ["Bi", "8e", 0.25, 0.4443, 0.25], ["Bi", "8f", 0, 0.1901, 0.0576]], "relaxed_in": "r²SCAN+rVV10", "starting_structure": "a guess, made by putting other elements into another crystal's structure, and relaxing or resizing it with learned potentials"}, "ground_state": {"method": "r²SCAN+rVV10", "program": "our DFT code", "energy_above_hull_meV_per_atom": 53, "magnetic_order": "none"}, "notes_on_the_results": {"notes": ["Within 1.5 eV of the Fermi level the density of states, per eV and atom and averaged over about 0.1 eV, is highest (0.75) at −1.15 eV. It stays above half of that from −2.98 to −0.12 eV, which reaches beyond those 1.5 eV. Within 1.5 eV of the Fermi level it is lowest (0.12) at +0.90 eV."]}, "run_times": {"this_property": ["Our DFT code, r²SCAN+rVV10 single point with density of states, 2 runs (18 atoms, 144 k-points, 968-point k-mesh for the density of states): 1.8 to 2.2 min each on 16 vCPUs (Intel Xeon).", "Of these, the runs added for the analysis of the shells (methods run: r²SCAN+rVV10) used 35 vCPU-minutes.", "Of these, the runs added for the analysis of the Fermi level (methods run: r²SCAN+rVV10) used 28 vCPU-minutes.", "A calculation may also rest on runs that weren't added for it."]}}